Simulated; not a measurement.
{"formula": "BaPdAs2", "space_group": "Cmcm", "property": "surface energy and work function", "of": {"face": "(0 0 1)", "termination": "BaPdAs2, with BaPdAs2 at 2.30 Å beneath it as cut"}, "method": {"name": "r²SCAN on a slab", "program": "dft", "known_error": "In our r²SCAN tests, work functions were 0.2 eV too low on average and up to 0.7 (37 faces of 16 crystals), and five elements' mean surface energies within 21% of measurement; compounds' are untested."}, "notes": ["The surface stress is rough: in our test on one face of a metal, it went from 0.8 to 1.9 N/m with the mesh and the thickness.", "The cut breaks 14.6 Ba–As (3.41 to 3.50 Å), 4.9 Pd–As (2.55 Å) and 2.4 As–As (2.66 Å) bonds per nm², for the two new faces together.", "The slab is bare and stoichiometric. A learned potential (PET-OMat) chose its cut and starting positions, from which r²SCAN relaxed it. A reconstruction may have been missed, and no other thickness was tried."], "structure": {"cell": {"a": 4.727, "b": 17.349, "c": 4.608}, "sites": [["Ba", "4c", 0, 0.1055, 0.25], ["Pd", "4c", 0, 0.3126, 0.25], ["As", "4c", 0, 0.4619, 0.25], ["As", "4c", 0, 0.7498, 0.25]], "relaxed_in": "r²SCAN", "starting_structure": "a calculated one from the Materials Project", "slab": {"atoms": 24, "thickness_A": 13.8, "surface_cell": {"a": 4.73, "b": 8.99, "gamma": 74.8}}}, "values": {"surface_energy_J_per_m2": 0.63, "work_function_eV": 3.43, "tensile_surface_stress_averaged_over_directions_N_per_m": 0.9, "outer_atoms_move_out_from_slab_middle_A": {"Ba": 0.08, "Pd": -0.2, "As": {"least": -0.16, "greatest": 0.07}}}, "ground_state": {"method": "r²SCAN", "program": "dft", "energy_above_hull_meV_per_atom": 0, "magnetic_order": "none"}, "run_times": {"this_property": ["The learned potential PET-OMat, first guess at the structure, which DFT may not use (8 atoms): 11 s on 4 vCPUs (Intel Xeon).", "The learned potential PET-OMat, screening and relaxations of candidate slabs, 3 runs (at most 112 atoms): from 33 s (1 face) to 2.4 min (13 faces) on 16 vCPUs, summing to 3.7 min.", "r²SCAN relaxation in a fixed cell, 3 runs (cell with vacuum, 5 steps): from 28 s (16 atoms, 64 k-points) to 52 s (24 atoms, 64 k-points) on 16 vCPUs (AMD EPYC), summing to 1.9 min.", "r²SCAN single point, 6 runs: from 14 s (8 atoms, 1,152 k-points) to 58 s (24 atoms, 84 k-points, cell with vacuum) on 16 vCPUs (AMD EPYC), summing to 3.3 min.", "Together these used 2.4 vCPU-hours.", "These runs were for 3 cuts of its faces together."]}}